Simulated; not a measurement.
{"formula": "Tl2Hg2PdCl8", "space_group": "C2/m", "property": "Seebeck coefficient against doping and temperature", "of": {"carriers": "holes"}, "method": {"name": "Boltzmann equation at a constant relaxation time, on r²SCAN's bands with spin–orbit coupling and without rVV10", "program": "The DFT code and BoltzTraP2 26.3.1", "known_error": "In our only tests with gaps over 1 eV in r²SCAN, on three oxides and TiCoSb, whose gaps reach 2.2 eV, it fell short of all 14 measured coefficients, typically by a third. Our checks add no k-points between the lines that a note describes, so a value can occasionally be off by several times what they show, above all where many bands cross near an edge, as in a supercell."}, "notes": ["Each mass is that of one parabolic band with as many holes and the same conductivity or Seebeck coefficient.", "While one sign of carrier conducts, the coefficient depends on how the relaxation time changes with energy, and not on its length. The second set of values has scattering in proportion to the density of states, which in doped crystals missed measurements by more, nearly always falling short, and sometimes had the wrong sign.", "Doping only moves the Fermi level in the static crystal's bands, which is crude at 10²¹ per cm³. Phonon drag and polarons are left out, and whether the crystal can be so doped or so heated isn't calculated.", "The remaining notes are on the crystal's structure and ground state.", "In our tests on compounds of Rh, Ir, Pd, Pt or Au with oxygen or a halogen, the gap in r²SCAN+rVV10 was typically 30 to 50% narrower than HSE06's, which may itself be too wide."], "caution": "Some of these results are doubtful; see the notes after them.", "structure": {"cell": {"a": 11.287, "b": 6.633, "c": 9.571, "beta": 108.74}, "sites": [["Tl", "4i", 0.3983, 0, 0.1663], ["Hg", "4i", 0.134, 0, 0.4029], ["Pd", "2a", 0, 0, 0], ["Cl", "4i", 0.0849, 0, 0.6959], ["Cl", "4i", 0.3517, 0, 0.5068], ["Cl", "8j", 0.138, 0.2431, 0.1305]], "relaxed_in": "r²SCAN+rVV10", "starting_structure": "a measured one from the Crystallography Open Database"}, "values": {"net_doping_per_cm3": [1e+18, 1e+19, 1e+20, 1e+21], "seebeck_coefficient_microvolt_per_K": {"300 K": [711, 513, 316, 122], "600 K": [781, 583, 385, 190], "900 K": [816, 622, 424, 228]}, "seebeck_coefficient_with_scattering_by_density_of_states_microvolt_per_K": {"300 K": [624, 426, 230, 61], "600 K": [749, 551, 354, 177], "900 K": [805, 618, 421, 234]}, "seebeck_coefficient_by_axis_microvolt_per_K": {"best conducting": {"300 K": [700, 502, 305, 112], "600 K": [776, 577, 379, 186], "900 K": [820, 621, 423, 228]}, "second": {"300 K": [742, 544, 347, 152], "600 K": [813, 615, 416, 221], "900 K": [831, 647, 449, 251]}, "third": {"300 K": [711, 513, 315, 117], "600 K": [752, 554, 354, 150], "900 K": [772, 574, 375, 171]}}, "conductivity_over_relaxation_time_1e18_per_ohm_m_s": {"300 K": [0.0041, 0.041, 0.4, 3.0], "600 K": [0.0022, 0.022, 0.22, 1.9], "900 K": [0.0017, 0.017, 0.17, 1.6]}, "conductivity_over_relaxation_time_by_axis_1e18_per_ohm_m_s": {"best conducting": {"300 K": [0.0074, 0.073, 0.71, 5.1], "600 K": [0.0037, 0.037, 0.36, 3.1], "900 K": [0.0028, 0.028, 0.28, 2.6]}, "second": {"300 K": [0.0026, 0.026, 0.25, 2.1], "600 K": [0.0018, 0.018, 0.18, 1.7], "900 K": [0.0016, 0.016, 0.16, 1.5]}, "third": {"300 K": [0.0025, 0.025, 0.24, 1.8], "600 K": [0.0012, 0.012, 0.12, 0.99], "900 K": [0.00077, 0.0077, 0.076, 0.66]}}, "undoped_seebeck_coefficient_microvolt_per_K": {"900 K": -753}, "undoped_seebeck_coefficient_with_scattering_by_density_of_states_microvolt_per_K": {"900 K": -967}, "undoped_seebeck_coefficient_by_axis_microvolt_per_K": {"best conducting": {"900 K": -971}, "second": {"900 K": 857}, "third": {"900 K": 636}}, "undoped_conductivity_over_relaxation_time_1e18_per_ohm_m_s": {"900 K": 0.00021}, "undoped_conductivity_over_relaxation_time_by_axis_1e18_per_ohm_m_s": {"best conducting": {"900 K": 0.00056}, "second": {"900 K": 6e-05}, "third": {"900 K": 1.9e-05}}, "undoped_carriers_of_each_sign_per_cm3": {"900 K": 1.9e+16}, "fermi_level_below_the_valence_band_top_eV": {"300 K": [-0.16, -0.1, -0.04, 0.03], "600 K": [-0.38, -0.26, -0.14, -0.01], "900 K": [-0.61, -0.43, -0.25, -0.06]}, "conductivity_mass_in_electron_masses": {"300 K": [6.8, 6.8, 7.1, 9.3], "600 K": [13, 13, 13, 15], "900 K": [16, 16, 17, 18]}, "seebeck_mass_in_electron_masses": {"300 K": [5.4, 5.4, 5.4, 4.6], "600 K": [4.6, 4.6, 4.6, 4.4], "900 K": [4.2, 4.2, 4.2, 4.1]}, "highest_power_factor_over_relaxation_time_1e10_W_per_m_K2_s": {"300 K": 5.7, "600 K": 6.9, "900 K": 8.2}, "doping_at_that_power_factor_per_cm3": {"300 K": 4e+20, "600 K": 1e+21, "900 K": 1e+21}, "seebeck_coefficient_at_that_power_factor_microvolt_per_K": {"300 K": 196, "600 K": 190, "900 K": 228}, "gap_of_these_bands_eV": 1.78}, "ground_state": {"method": "r²SCAN+rVV10", "program": "dft", "energy_above_hull_meV_per_atom": 0, "magnetic_order": "none"}, "notes_on_the_results": {"notes": ["The holes are so heavy that they may hop rather than move in bands, which the calculation assumes.", "The bands have a gap of 1.78 eV, against a gap of 1.83 eV without spin–orbit coupling.", "Within 0.3 eV of their top, the valence bands have maxima at the zone-boundary point k = (1, 0, −0.5) (one valley), at a point near k = (1, 0.31, −0.5) (2 valleys, 0.12 eV lower) and at a point near k = (1, 0.25, −0.5) (2 valleys, 0.30 eV lower). Here k is in the reciprocal axes of the conventional cell. Valleys with a barrier of under 15 meV between them count as one. Where two bands cross, the interpolation can make the crossing look like a valley.", "The sums count the calculated bands' states within 1.2 eV of the band edges, with BoltzTraP2's limit on the Fermi function's argument (fd._FD_XMAX) set to 60. For the second set, our script finds the mean squared velocity at each energy in bins of 0.005 meV, on up to eight randomly shifted k-meshes.", "BoltzTraP2 interpolated the bands from 750 k-points that symmetry leaves distinct, and misses further points near the edges by about 1 meV. The crystal's lattice planes lie up to 9.1 Å apart, so each k-point near a band edge was put on a line of 16 across the zone, at right angles to those planes. As a check, the sums were repeated with lines of half as many, and with a Fourier series that is smoother from one line to the next, each time with other random shifts. That changes the given tables of Seebeck coefficients and conductivities by 1% or less, with a coefficient's size taken as at least 86 μV/K and at most 500.", "At 900 K and light doping, the undoped crystal's own electrons and holes shrink the second set's values. Those values then hang on the gap.", "The undoped values hang on the gap, and the coefficient above all on the assumption that electrons and holes have the same relaxation time. At 900 K they hold only for a perfect crystal, since a real one's defects can outnumber so few carriers. At 300 and 600 K so few carriers cross the gap that they aren't given.", "The values without an axis are for grains of all orientations side by side. In so low a symmetry the axes are the conductivity's principal ones, which are found anew at each doping and temperature. It can conduct under 5% as well along the third as it does at best, so the coefficient there is of little use.", "The highest power factor is sought among the dopings of 10¹⁷ to 10²¹ per cm³ that give the coefficient the carriers' own sign, and leave the Fermi level within 0.5 eV of the gap. At 600 and 900 K it is still rising at one of those limits."]}, "run_times": {"this_property": ["r²SCAN single point, 2 runs (13 atoms): 12 s (30 k-points) and 29 s (120 k-points) on 4 vCPUs (AMD EPYC).", "r²SCAN single point with band energies, 2 runs (13 atoms, 30 k-points): 9 s (bands at 78 k-points) and 12 s (bands at 49 k-points) on 16 vCPUs (AMD EPYC).", "r²SCAN+SOC single point with band energies, 3 runs (13 atoms, 30 k-points): from 14 s (bands at 5 k-points) to 60 s (bands at 138 k-points) on 16 vCPUs, summing to 96 s.", "r²SCAN+SOC single point with band energies, 3 runs (13 atoms, 30 k-points): from 2.1 min (bands at 203 k-points) to 2.4 min (bands at 204 k-points) on 16 vCPUs (Intel Xeon), summing to 6.6 min.", "BoltzTraP2, band interpolation and Boltzmann transport, 3 runs (13 atoms, 10 bands): from 13 s (750 irreducible k-points) to 14 s (381 irreducible k-points) on 4 vCPUs (AMD EPYC), summing to 41 s.", "BoltzTraP2, band interpolation and search for valleys (13 atoms, 10 bands, 146 irreducible k-points): 3 s on 4 vCPUs (AMD EPYC).", "Together these used 2.4 vCPU-hours."]}}